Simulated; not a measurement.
{"formula": "BaC2O4·2H2O", "space_group": "P2_1/c", "property": "vacancy", "of": {"defect": "O vacancy", "site": ["O", "4e", 0.353, 0.2524, 0.8508], "charge": 0}, "method": {"name": "r²SCAN+rVV10 supercell, relaxed in a fixed cell", "program": "dft", "known_error": "In 25 pure metals the vacancy's energy was 0.3 eV from the measured one on average and up to 1.1 eV off, and O's in twelve oxides 0.8 eV and up to 1.9; no alloy or metallic compound was checked, and of magnetic compounds only two oxides, whose O vacancies were 0.3 and 0.9 eV too high."}, "notes": ["It is in a supercell of 104 atoms that repeats every 8.7 Å.", "In the compound the chemical potential of O is at most its element's, and wherever it is lower, the vacancy costs less by as much.", "Only the neutral defect was calculated, though in a crystal with a gap a charged one may cost less.", "An element's sites are numbered in the order in which the structure lists them.", "The remaining notes are on the crystal's structure and ground state.", "The gap in r²SCAN+rVV10 is typically 20 to 30% too narrow, by our tests."], "structure": {"cell": {"a": 7.394, "b": 11.011, "c": 6.994, "beta": 105.9}, "sites": [["Ba", "4e", 0.1941, 0.0093, 0.2888], ["H", "4e", 0.2522, 0.2175, 0.9022], ["H", "4e", 0.3632, 0.5227, 0.2747], ["H", "4e", 0.4058, 0.1109, 0.7366], ["H", "4e", 0.4643, 0.242, 0.4653], ["C", "4e", 0.0378, 0.7469, 0.4894], ["C", "4e", 0.2086, 0.6994, 0.4206], ["O", "4e", 0.0125, 0.6412, 0.9954], ["O", "4e", 0.0615, 0.1652, 0.9622], ["O", "4e", 0.2296, 0.5862, 0.4241], ["O", "4e", 0.3107, 0.7237, 0.8687], ["O", "4e", 0.353, 0.2524, 0.8508], ["O", "4e", 0.4199, 0.028, 0.6902]], "relaxed_in": "r²SCAN+rVV10", "starting_structure": "a calculated one from the Materials Project"}, "values": {"formation_energy_with_its_atom_put_in_its_element_eV": 3.65, "the_same_with_no_atom_moved_eV": 6.55, "element_as": "O₂ molecules", "change_of_net_moment_muB": 0.0}, "ground_state": {"method": "r²SCAN+rVV10", "program": "dft", "energy_above_hull_meV_per_atom": 29, "magnetic_order": "none"}, "notes_on_the_results": {"notes": ["Of the sites that DFT relaxed, the cheapest is O5.", "Relaxing moves the nearest atoms: 2 H by 0.47 to 0.73 Å inwards. The distances that shorten by 0.4 Å or more, to under 3.6 Å, are 1 H–H from 1.57 to 0.75 Å, 1 C–H from 3.84 to 3.38 Å, 1 H–O from 4.03 to 3.16 Å, 1 C–H from 4.18 to 3.49 Å, 2 H–O from 4.16 to 3.46 Å, 1 H–H from 3.50 to 2.92 Å and 2 more, which may include new bonds.", "The crystal's gap in r²SCAN+rVV10 is 3.77 eV, and the vacancy leaves no level deep in it, and no free electrons or holes. Its filled levels lie in the valence band or near it, so any electrons that it frees lie that low, which doesn't rule out a deep donor.", "A learned potential (PET-OMat) gave DFT its first guesses, and found no other low minimum by pushing the atoms around this vacancy. From the undistorted crystal, DFT reached the same energy. Also relaxed: O6, 0.18 eV higher (its largest move is H's 0.67 Å and its shortest new contact is H–H at 0.75 Å). Further sites were relaxed only with that potential, which puts O4, O2, O1 and O3 higher, though it can misrank them."]}, "run_times": {"this_property": ["The learned potential PET-OMat, relaxations of a supercell with a vacancy (103 atoms, 6 defect positions): 4.7 min on 16 vCPUs (Intel Xeon).", "r²SCAN+rVV10 relaxation in a fixed cell, 5 runs (6 k-points): from 23 s (104 atoms, 5 steps) to 33 s (103 atoms, 9 steps) on 16 vCPUs, summing to 2.2 min.", "r²SCAN+rVV10 single point, 13 runs: from 8 s (52 atoms, 12 k-points) to 35 s (103 atoms, 6 k-points, spin-polarised) on 16 vCPUs (AMD EPYC), summing to 4.8 min.", "Together these used 3.1 vCPU-hours.", "Its runs, timed or not, include those on the perfect crystal, but not any shared ones behind its element's energy."]}}